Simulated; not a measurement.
{"formula": "Ca2AlO3F", "space_group": "P4/nmm", "property": "band gap", "method": {"name": "HSE06, without phonons or spin–orbit coupling, but for the values that name the coupling", "program": "dft"}, "values": {"band_gap_eV": 5.43, "gap_type": "indirect", "valence_top_at": "A", "conduction_bottom_at": "Γ", "least_direct_gap_eV": 6.4, "least_direct_gap_at": "Γ", "band_gap_with_spin_orbit_eV": 5.43}, "structure": {"origin_choice": 2, "cell": {"a": 3.636, "c": 12.302}, "sites": [["Ca", "2c", 0.25, 0.25, 0.1013], ["Ca", "2c", 0.25, 0.25, 0.3763], ["Al", "2c", 0.25, 0.25, 0.7698], ["O", "2c", 0.25, 0.25, 0.9168], ["O", "4f", 0.75, 0.25, 0.2563], ["F", "2c", 0.25, 0.25, 0.5645]], "relaxed_in": "r²SCAN", "starting_structure": "a calculated one from the Open Quantum Materials Database"}, "ground_state": {"method": "r²SCAN", "program": "dft", "energy_above_hull_meV_per_atom": 23, "band_gap_eV": 4.45, "magnetic_order": "none"}, "notes_on_the_results": {"notes": ["Spin–orbit coupling doesn't change the gap in r²SCAN on this structure, and so is taken not to change HSE06's."], "on_the_method": {"known_error": "In our tests on crystals other than halides to which it gave 4 to 6 eV, HSE06 missed 14 measured band gaps by 0.4 eV on average, nearly always too narrow, and 28 edges of absorption by as much, either way."}}, "run_times": {"this_property": ["HSE06 single point with band energies (14 atoms, 36 k-points, bands at 2 k-points): 15 s on 16 vCPUs (AMD EPYC).", "r²SCAN+SOC single point with band energies (14 atoms, 64 k-points, with a search for the band edges over many further k-points): 10 s on 16 vCPUs (AMD EPYC).", "Together these used 6.7 vCPU-minutes.", "Of these, the runs added for a study of the band edges with spin–orbit coupling (methods run: r²SCAN+SOC) used 2.7 vCPU-minutes.", "A calculation may also rest on runs that weren't added for it."]}}